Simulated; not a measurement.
{"formula": "CrPd5Cu2", "space_group": "Pbam", "property": "magnetic ground state among collinear orders", "method": {"name": "r²SCAN", "program": "dft", "known_error": "On metals of V to Ni other than oxides and halides in our tests, it told rightly whether a magnet has a net moment or is an antiferromagnet in 82 of 96, made strong magnets' net moments 14% too large on average, and gave moments to 13 of 22 that have no magnetic order. Its competing phases and elements may have used any of our builds. Put on one zero, their energies agreed within 0.13 meV per atom in nine of ten, but about one magnetic run in fifty ended in another state."}, "notes": ["The moments are spins alone, and a site's is that within a sphere whose radius is about 0.4 of its atom's shortest bond.", "A label such as Pd2 counts that element's sites, in the structure's order.", "The polarisation is averaged over about 0.1 eV.", "Moments that are too large can reverse the polarisation's sign, as they do in iron.", "r²SCAN puts the magnetic metals Cr, Fe and Co too low in energy beside many of their compounds, so one that has been made can seem unstable, most of all where that element is among its competing phases.", "In our tests r²SCAN made most magnetic metals' net moments too large, a few by over half. A weak moment can be several times too large, and even a large one may not be real."], "caution": "Some of these results are doubtful; see the notes after them.", "structure": {"cell": {"a": 5.367, "b": 10.64, "c": 3.924}, "sites": [["Cr", "2a", 0, 0, 0], ["Pd", "2c", 0, 0.5, 0], ["Pd", "4g", 0.0396, 0.2434, 0], ["Pd", "4h", 0.2199, 0.8822, 0.5], ["Cu", "4h", 0.2187, 0.6293, 0.5]], "relaxed_in": "r²SCAN", "starting_structure": "a calculated one from the Alexandria database"}, "values": {"magnetic_order": "ferromagnetic", "kind_of_order_is_decided_in_this_method": true, "net_moment_μB_per_formula_unit": 3.23, "magnetisation_T": 0.34, "site_moments_μB": {"Cr": 3.13, "Pd2": -0.06, "Pd3": -0.04}, "spin_polarisation_at_fermi_level_percent": 50, "list_of_orders": [{"order": "parallel spins", "energy_meV_per_magnetic_atom": 0}, {"order": "spins opposed in all of the Cr–Cr pairs at 3.92 Å, none at 5.37 Å and half at 5.96 Å", "energy_meV_per_magnetic_atom": 4.5}, {"order": "spins opposed in none of the Cr–Cr pairs at 3.92 Å, none at 5.37 Å and half at 5.96 Å", "energy_meV_per_magnetic_atom": 7.5}, {"order": "spins opposed in all of the Cr–Cr pairs at 3.92 Å, none at 5.37 Å and none at 5.96 Å", "energy_meV_per_magnetic_atom": 8.8}]}, "ground_state": {"method": "r²SCAN", "program": "dft", "energy_above_hull_meV_per_atom": 25}, "notes_on_the_results": {"notes": ["By their coarse meshes of k-points, the list's energies can be several meV off.", "This is the lowest state found from eight collinear starts. The list's distances and energies, per Cr, are from rougher runs with fewer k-points, on the structure relaxed from parallel spins. With the two compared states relaxed and with the full k-points, the best other state of short period (spins opposed in all of the pairs at 3.92 Å, none at 5.37 Å and none at 5.96 Å) lies 5.9 meV per Cr higher. An order that turns over less often, as with two layers up and two down, or unevenly, as with one spin in four, lies closer to parallel spins, at +4.8 meV per Cr with the full k-points, but isn't counted as the best other state. The list leaves out further states, from +21 up."]}}